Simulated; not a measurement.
{"material": "amorphous SiO₂/largely crystalline HfO₂ with an oxide layer of 50% Nb and 50% Tm, at 10.9×10¹⁴ cations/cm²", "family": "thinner and thicker dipole layers between amorphous silica and largely crystalline hafnia", "design": {"dopant": "Nb", "codopant": "Tm", "share": 50, "cations": 12}, "added_cations_1e14_per_cm2": {"Nb": 5.44, "Tm": 5.44}, "method": "Learned potentials made this structure. NEP89 quenched the two films, and PET-MAD relaxed them, and then, with every mass set to 25 u, melted the middle of the stack at 5000 K, held it at 3200 K for 4.5 ps, cooled it to 1400 K in 9 ps and then to 100 K, and relaxed it. r²SCAN in our DFT code at 500 eV (PAW, Γ point, dipole correction) then relaxed it for up to 12 steps, towards 0.12 eV/Å. Atoms tagged 0 stayed where the potentials put them, and those tagged 2 moved as one body. The undoped stacks' and crystalline oxides' values were calculated beforehand in our DFT code, with the same PAW files. A threshold shift is the vacuum step of a blank, which is the same stack with a layer of HfO₂, less this stack's. The learned potential is poor for open 4f shells, so it melted Lu in place of Tm, and only the DFT relaxation tells the two apart. There Tm is trivalent, with its 4f electrons held in the core, so their levels are left out of the gap. The blank's layer has as many cations as this one. What HSE06 adds to the blank is taken from a blank with eight. No cell was tested for whether bonds still join the silica to the hafnia.", "check_against_measurements": "At this dose the method failed its check. With La, Al and Y, mean shifts from the blank were 0.37 V off, where predicting no shift gives 0.29, though the three came out in the measured order. From the stack with no layer, which wasn't the check's zero, they were 0.20 V off. The measured values were interpolated or scaled from other doses, and the other elements and quantities are unchecked at this one. No measured shift was compared for Nb. No measured shift was compared for Tm.", "limits": "There is no silicon channel, gate metal or fixed charge, and the layer was put at the interface by hand. The potentials have no explicit long-range electrostatics. PET-MAD's energies favour large dipoles more than r²SCAN's do, so it probably exaggerates differences between layers. The slab's free faces can set its gap. The melt's height is fixed by an assumed volume for each oxide, which the added thickness mostly repeats.", "note": "This is one small glass. Its step scatters from glass to glass by 0.6 to 1.2 V, depending on the layer, so only the mean of many is a prediction. A state's shares are as our DFT code divides it among the atoms, and another division would give other shares.", "caution": "Some of these results are doubtful; see the notes after them.", "zero_of_the_shifts": "The blank only adds HfO₂ to HfO₂, which should shift nothing, yet its vacuum step lies 0.41 ± 0.05 V from that of the stack with no layer, for an unknown cause. So the zero of these shifts is unsure by about that much, and those from the blank were mostly more negative than the measured ones. This layer's mean shift is negative from the blank and positive from the stack with no layer, so the calculation doesn't show which way it moves a threshold.", "threshold_shift_of_all_cells_V": {"mean": -0.107, "standard_error": 0.078, "cells": 128, "mean_from_the_stack_with_no_layer": 0.303}, "r2SCAN": {"vacuum_step_hafnia_less_silica_eV": -2.278, "slab_gap_eV": 3.015, "highest_filled_state_shares": {"Si": 0.03, "O": 0.96, "Hf": 0.0, "Nb": 0.0, "Tm": 0.01}, "lowest_empty_state_shares": {"Si": 0.0, "O": 0.33, "Hf": 0.04, "Nb": 0.62, "Tm": 0.01}, "threshold_shift_V": 1.573, "largest_force_left_eV_per_angstrom": 0.045, "dopants": {"Nb": {"effective_coordination_number": 4.33, "oxygen_bond_angstrom": 1.904, "share_of_its_oxygens_on_Si": 0.13, "share_of_its_oxygens_on_Hf": 0.43}, "Tm": {"effective_coordination_number": 5.21, "oxygen_bond_angstrom": 2.205, "share_of_its_oxygens_on_Si": 0.43, "share_of_its_oxygens_on_Hf": 0.46}}, "Si_O_Si_bridges": 40, "oxygens_on_one_Si": 16, "O_O_bonds": 0}, "structure_from_the_learned_potentials": {"cell_angstrom": [10.5, 10.5, 31.0], "elements": "Si Si O O Si O Si O O O O O Si O O O Si O O O O Si O O Si O O O O O Si O O O O O O Si O O Si O O O Si O O O O O O Si O Si O O O Si O Si Si O Si Si Si Si Si O Si O Si O O O O Hf O Hf O O Hf O O Hf Hf Hf O Hf Hf O Hf O O O O O O O O Hf Hf O O O Hf Hf O Hf O O O O O Hf O O Hf Hf O O O Hf O O O O O Hf O O O Hf Hf O O O O Hf Hf Hf O O O O Nb O O Tm O O O Tm O O O Nb Nb O Nb O O O O O Tm Tm Nb Tm O O O Tm O O O O Nb O O O", "tags": "111011001010100101001111001110011000111011100111001000000111101000000110222122221111121121111222212122212212221121122211112111211122212211212121111111111111111111111111111111111111", "positions_angstrom": [[10.096, 8.602, 13.594], [6.008, 7.059, 16.079], [9.672, 7.604, 10.047], [8.092, 8.083, 7.838], [0.27, 2.932, 9.156], [6.732, 3.807, 14.084], [3.524, 4.917, 7.864], [3.116, 3.634, 6.919], [1.822, 8.485, 9.942], [4.098, 6.416, 5.372], [3.572, 3.231, 11.18], [0.769, 2.7, 5.943], [0.36, 8.464, 10.702], [2.774, 8.664, 6.342], [2.64, 6.227, 7.505], [7.727, 1.623, 9.689], [5.498, 5.743, 6.004], [0.944, 4.159, 10.004], [1.29, 6.825, 5.416], [4.812, 10.078, 5.936], [4.385, 8.988, 10.568], [2.453, 4.353, 10.669], [6.199, 8.477, 15.346], [2.336, 0.39, 10.597], [6.309, 0.128, 6.13], [5.06, 5.32, 7.511], [2.196, 5.582, 16.906], [8.721, 7.684, 13.734], [3.352, 4.9, 9.447], [6.863, 2.955, 7.573], [2.055, 2.389, 6.899], [5.164, 2.06, 9.376], [4.282, 1.824, 14.474], [10.346, 6.828, 7.757], [1.585, 2.335, 8.457], [8.13, 5.674, 8.851], [10.323, 10.009, 10.721], [0.823, 0.758, 11.076], [5.912, 2.21, 11.914], [6.619, 6.899, 5.948], [9.977, 1.156, 13.645], [10.422, 1.897, 10.342], [2.122, 5.27, 11.949], [3.594, 10.123, 8.371], [2.75, 7.057, 6.111], [4.491, 6.531, 15.664], [6.201, 7.008, 10.18], [7.003, 9.328, 11.355], [6.418, 1.572, 5.371], [9.166, 7.465, 5.516], [6.727, 0.348, 13.562], [3.431, 10.082, 6.765], [10.021, 4.987, 6.006], [7.791, 7.989, 6.231], [2.642, 0.963, 6.401], [6.151, 4.342, 5.397], [6.517, 0.387, 7.715], [5.762, 8.264, 11.115], [0.801, 1.09, 12.662], [3.061, 9.602, 9.845], [5.143, 3.027, 10.692], [9.66, 3.036, 7.926], [7.088, 5.602, 10.269], [9.029, 7.041, 8.678], [10.364, 6.546, 6.146], [6.956, 3.012, 5.94], [6.589, 1.735, 8.601], [8.534, 3.008, 5.544], [9.867, 3.431, 6.351], [0.441, 8.094, 12.283], [1.518, 5.279, 13.472], [7.341, 9.453, 5.678], [5.977, 7.357, 25.623], [8.369, 9.106, 23.616], [3.169, 0.356, 25.57], [0.217, 7.486, 20.481], [5.648, 2.107, 23.812], [9.786, 0.353, 24.101], [5.976, 0.357, 25.623], [3.12, 9.107, 23.613], [2.92, 9.107, 21.509], [9.592, 2.03, 20.058], [6.616, 3.878, 18.122], [2.945, 2.148, 21.498], [0.295, 3.695, 20.169], [7.121, 9.106, 25.2], [4.277, 0.294, 21.946], [8.142, 2.05, 21.462], [4.535, 7.356, 24.096], [4.058, 9.292, 19.839], [5.429, 0.309, 20.18], [2.222, 6.507, 14.285], [0.991, 7.796, 17.236], [5.648, 5.606, 23.811], [3.119, 2.108, 23.614], [0.727, 0.353, 25.626], [3.119, 5.61, 23.614], [1.668, 7.3, 21.849], [8.417, 3.857, 25.575], [8.157, 5.325, 21.433], [1.873, 5.604, 25.201], [5.976, 3.858, 25.625], [0.398, 9.105, 23.813], [10.451, 1.515, 15.147], [7.122, 5.606, 25.201], [1.872, 2.104, 25.201], [4.274, 3.614, 16.483], [7.122, 2.105, 25.201], [0.727, 3.854, 25.629], [3.168, 3.856, 25.569], [1.371, 9.047, 20.034], [4.248, 7.398, 21.888], [8.369, 2.107, 23.617], [7.008, 8.874, 13.611], [9.407, 9.32, 19.857], [3.169, 7.357, 25.572], [9.785, 7.354, 24.101], [4.536, 3.857, 24.097], [4.391, 2.12, 20.134], [9.555, 3.81, 21.97], [6.978, 3.691, 21.529], [2.906, 5.634, 21.51], [0.397, 5.604, 23.814], [2.392, 1.702, 16.826], [9.604, 5.438, 16.688], [6.625, 8.977, 20.247], [0.396, 2.105, 23.816], [0.384, 1.951, 17.011], [4.223, 3.958, 21.986], [7.04, 1.592, 19.588], [0.729, 7.354, 25.626], [1.874, 9.103, 25.2], [9.785, 3.854, 24.102], [6.757, 5.973, 20.163], [8.418, 7.357, 25.576], [8.418, 0.355, 25.574], [6.937, 0.448, 21.78], [8.1, 9.304, 21.491], [4.536, 0.358, 24.098], [0.402, 0.418, 20.312], [5.647, 9.107, 23.81], [9.53, 0.317, 21.946], [8.369, 5.608, 23.616], [3.987, 5.611, 19.841], [0.492, 5.773, 17.749], [9.623, 7.131, 18.671], [5.6, 7.821, 12.685], [8.352, 5.352, 13.67], [6.053, 7.136, 17.724], [5.222, 0.85, 17.971], [9.324, 10.086, 13.402], [7.809, 0.826, 11.524], [1.585, 2.038, 19.905], [8.806, 2.05, 13.022], [0.608, 8.833, 14.793], [6.061, 2.131, 13.949], [6.988, 2.096, 17.691], [10.44, 5.127, 13.611], [3.403, 4.903, 15.646], [1.779, 0.37, 21.783], [6.295, 1.685, 15.935], [1.749, 3.922, 21.573], [8.763, 2.062, 17.306], [3.613, 9.91, 15.935], [7.773, 5.733, 17.952], [2.37, 8.132, 15.57], [4.094, 1.113, 16.332], [5.396, 4.019, 20.094], [7.193, 6.018, 15.736], [0.29, 0.228, 18.082], [9.109, 4.893, 19.709], [5.215, 7.434, 19.707], [2.363, 4.062, 14.305], [1.102, 5.772, 19.762], [7.892, 5.545, 11.656], [6.017, 4.352, 10.284], [10.003, 8.955, 17.82], [9.15, 7.333, 21.791], [0.567, 3.757, 18.047], [8.698, 9.091, 16.724]]}, "structure_after_r2SCAN": {"cell_angstrom": [10.5, 10.5, 31.0], "elements": "Si Si O O Si O Si O O O O O Si O O O Si O O O O Si O O Si O O O O O Si O O O O O O Si O O Si O O O Si O O O O O O Si O Si O O O Si O Si Si O Si Si Si Si Si O Si O Si O O O O Hf O Hf O O Hf O O Hf Hf Hf O Hf Hf O Hf O O O O O O O O Hf Hf O O O Hf Hf O Hf O O O O O Hf O O Hf Hf O O O Hf O O O O O Hf O O O Hf Hf O O O O Hf Hf Hf O O O O Nb O O Tm O O O Tm O O O Nb Nb O Nb O O O O O Tm Tm Nb Tm O O O Tm O O O O Nb O O O", "tags": "111011001010100101001111001110011000111011100111001000000111101000000110222122221111121121111222212122212212221121122211112111211122212211212121111111111111111111111111111111111111", "positions_angstrom": [[10.135, 8.536, 13.578], [5.998, 6.972, 15.934], [9.678, 7.589, 10.053], [8.092, 8.083, 7.838], [0.261, 2.914, 9.147], [6.74, 3.701, 13.99], [3.524, 4.917, 7.864], [3.116, 3.634, 6.919], [1.837, 8.462, 9.916], [4.098, 6.416, 5.372], [3.566, 3.196, 11.148], [0.769, 2.7, 5.943], [0.388, 8.432, 10.688], [2.774, 8.664, 6.342], [2.64, 6.227, 7.505], [7.738, 1.635, 9.672], [5.498, 5.743, 6.004], [0.928, 4.125, 10.018], [1.29, 6.825, 5.416], [4.812, 10.078, 5.936], [4.396, 8.962, 10.556], [2.455, 4.318, 10.632], [6.214, 8.41, 15.256], [2.363, 0.36, 10.571], [6.309, 0.128, 6.13], [5.06, 5.32, 7.511], [2.216, 5.266, 16.771], [8.767, 7.617, 13.675], [3.352, 4.887, 9.436], [6.863, 2.955, 7.573], [2.055, 2.389, 6.899], [5.147, 2.035, 9.333], [4.296, 1.67, 14.31], [10.346, 6.828, 7.757], [1.585, 2.335, 8.457], [8.13, 5.674, 8.851], [10.338, 9.978, 10.714], [0.857, 0.727, 11.035], [5.909, 2.139, 11.83], [6.619, 6.899, 5.948], [10.032, 1.104, 13.576], [10.426, 1.843, 10.308], [2.155, 5.291, 11.87], [3.594, 10.123, 8.371], [2.75, 7.057, 6.111], [4.471, 6.458, 15.546], [6.168, 6.958, 10.129], [7.03, 9.246, 11.3], [6.418, 1.572, 5.371], [9.166, 7.465, 5.516], [6.816, 0.277, 13.462], [3.431, 10.082, 6.765], [10.021, 4.987, 6.006], [7.791, 7.989, 6.231], [2.642, 0.963, 6.401], [6.151, 4.342, 5.397], [6.517, 0.387, 7.715], [5.763, 8.209, 11.074], [0.864, 1.052, 12.618], [3.08, 9.572, 9.825], [5.132, 2.994, 10.646], [9.66, 3.036, 7.926], [7.074, 5.571, 10.226], [9.029, 7.041, 8.678], [10.364, 6.546, 6.146], [6.956, 3.012, 5.94], [6.589, 1.735, 8.601], [8.534, 3.008, 5.544], [9.867, 3.431, 6.351], [0.505, 8.068, 12.271], [1.531, 5.175, 13.367], [7.341, 9.453, 5.678], [5.838, 7.099, 25.404], [8.231, 8.848, 23.397], [3.031, 0.098, 25.352], [0.124, 7.227, 20.282], [5.509, 1.849, 23.593], [9.648, 0.095, 23.882], [5.838, 0.099, 25.405], [2.981, 8.85, 23.395], [2.816, 8.858, 21.282], [9.498, 1.793, 19.874], [6.646, 3.678, 17.932], [2.834, 1.897, 21.272], [0.19, 3.462, 19.997], [6.982, 8.848, 24.982], [4.17, 0.04, 21.73], [8.027, 1.814, 21.257], [4.396, 7.099, 23.878], [3.959, 9.058, 19.616], [5.342, 0.074, 19.968], [2.215, 6.373, 14.223], [1.073, 7.519, 17.119], [5.509, 5.348, 23.592], [2.98, 1.85, 23.395], [0.589, 0.095, 25.408], [2.98, 5.352, 23.396], [1.566, 7.048, 21.65], [8.279, 3.6, 25.356], [8.046, 5.091, 21.236], [1.734, 5.346, 24.983], [5.838, 3.6, 25.406], [0.259, 8.847, 23.595], [10.511, 1.446, 15.066], [6.983, 5.348, 24.983], [1.734, 1.846, 24.983], [4.322, 3.463, 16.295], [6.983, 1.848, 24.983], [0.588, 3.597, 25.411], [3.029, 3.598, 25.351], [1.274, 8.783, 19.831], [4.147, 7.142, 21.665], [8.23, 1.85, 23.398], [7.056, 8.806, 13.533], [9.321, 9.072, 19.622], [3.03, 7.099, 25.354], [9.646, 7.096, 23.883], [4.397, 3.6, 23.878], [4.267, 1.861, 19.913], [9.439, 3.568, 21.77], [6.873, 3.464, 21.337], [2.805, 5.373, 21.274], [0.258, 5.347, 23.596], [2.432, 1.551, 16.738], [9.608, 5.211, 16.483], [6.535, 8.744, 20.03], [0.258, 1.847, 23.598], [0.436, 1.745, 16.93], [4.116, 3.704, 21.757], [6.924, 1.452, 19.455], [0.59, 7.096, 25.408], [1.735, 8.845, 24.982], [9.646, 3.596, 23.884], [6.67, 5.741, 19.966], [8.279, 7.099, 25.357], [8.28, 0.097, 25.355], [6.84, 0.193, 21.57], [8.012, 9.059, 21.259], [4.398, 0.1, 23.88], [0.297, 0.167, 20.107], [5.509, 8.849, 23.592], [9.421, 0.06, 21.733], [8.23, 5.351, 23.398], [3.909, 5.35, 19.619], [0.505, 5.537, 17.546], [9.608, 6.904, 18.432], [5.619, 7.757, 12.642], [8.364, 5.265, 13.618], [6.059, 6.974, 17.572], [5.258, 0.639, 17.792], [9.399, 10.027, 13.375], [7.947, 0.713, 11.436], [1.476, 1.796, 19.691], [8.861, 1.989, 12.954], [0.61, 8.719, 14.825], [6.081, 2.029, 13.806], [7.006, 1.885, 17.527], [10.463, 5.006, 13.507], [3.452, 4.754, 15.464], [1.674, 0.115, 21.567], [6.295, 1.539, 15.79], [1.64, 3.668, 21.389], [8.781, 1.776, 17.206], [3.659, 9.796, 15.767], [7.76, 5.556, 17.762], [2.454, 7.997, 15.475], [4.124, 0.996, 16.157], [5.331, 3.747, 19.854], [7.182, 5.933, 15.566], [0.304, -0.024, 17.91], [9.045, 4.712, 19.54], [5.122, 7.19, 19.514], [2.393, 3.933, 14.133], [1.051, 5.526, 19.584], [7.876, 5.522, 11.614], [6.006, 4.318, 10.257], [10.036, 8.71, 17.589], [9.052, 7.091, 21.59], [0.503, 3.541, 17.911], [8.727, 8.865, 16.509]]}, "notes_on_the_results": {"known_limit": "Where our DFT code holds a lanthanide's 4f shell in the core, it uses pslibrary's PAW files with an added f projector. That projector was set by agreement with VASP, so a repeat in VASP isn't wholly independent. "}, "run_times": ["melt and quench of 2 cells with the learned potential PET-MAD, 64 runs (180 atoms): 2,581 to 5,042 s each on 4 vCPUs (AMD EPYC, Intel Xeon).", "r²SCAN relaxation in our DFT code, 128 runs (180 atoms): 157 to 736 s each on 16 vCPUs (AMD EPYC, Intel Xeon).", "HSE06 single point in our DFT code, 4 runs (180 atoms): 952 to 1,019 s each on 16 vCPUs (AMD EPYC)."]}